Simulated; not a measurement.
{"formula": "CoHfF6", "space_group": "R-3m", "property": "band gap", "method": {"name": "HSE06, without phonons or spin–orbit coupling, but for the values that name the coupling", "program": "dft", "known_error": "In our tests on 44 magnetic insulators of 3d metals, HSE06 missed the measured gap, mostly an edge of absorption, by 0.7 eV on average, and was usually too wide."}, "notes": ["Whether the gap is direct is judged in the zone of the magnetic cell, which is twice as large as the crystal's primitive cell and folds its bands.", "Excitations within a partly filled d shell can absorb light far below this gap.", "That is with the moments along c, and is only an estimate, since a magnet's band edges may be other states in the two methods.", "The remaining notes are on the crystal's structure and ground state.", "r²SCAN+U can choose the wrong magnetic order, or give one to a crystal that really has none.", "With a U, an order of the d orbitals can distort a crystal far more than it really does."], "structure": {"cell": {"a": 5.731, "c": 13.81}, "sites": [["Co", "3a", 0, 0, 0], ["Hf", "3b", 0, 0, 0.5], ["F", "18h", 0.1645, 0.8355, 0.5835]], "relaxed_in": "r²SCAN+U (U = 2.3 eV on Co)", "starting_structure": "a calculated one, made by putting other elements into a structure from the Materials Project or the Crystallography Open Database and relaxing it with the learned potential PET-OMat"}, "values": {"band_gap_eV": 5.15, "gap_type": "indirect", "least_direct_gap_eV": 5.23, "band_gap_with_spin_orbit_eV": 5.14, "sizes_of_the_largest_moments_within_atomic_spheres_μB": {"Co": 2.67}}, "ground_state": {"method": "r²SCAN+U", "program": "dft", "energy_above_hull_meV_per_atom": 19, "band_gap_eV": 4.02, "band_gap_with_spin_orbit_eV": 4.02, "magnetic_order": "antiferromagnetic"}, "notes_on_the_results": {"notes": ["The gap with spin–orbit coupling is HSE06's, less the 0.01 eV that the coupling takes from the gap in r²SCAN+U on this structure.", "The remaining notes are on the crystal's structure and ground state.", "The crystal's relaxation began in space group Fm-3m with 8 atoms in the primitive cell, and didn't keep that symmetry."]}, "run_times": {"this_property": ["HSE06 single point with band energies (16 atoms, 24 k-points, bands at 4 k-points, spin-polarised): 79 s on 16 vCPUs (AMD EPYC)."]}}